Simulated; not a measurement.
{"formula": "Ca5Zn4Ge", "space_group": "P4/mmm", "property": "plasma frequency and Fermi velocity", "method": {"name": "r²SCAN", "program": "The DFT code and BoltzTraP2 26.3.1", "known_error": "In our tests on 28 metals, its plasma frequencies missed the measured ones by 13% in the median and were mostly too high, most of all in the magnets Fe and FeSn, at 1.7 and 2.6 times the measured."}, "notes": ["BoltzTraP2 interpolated the bands from 546 irreducible k-points. The sums over the Fermi surface are at 300 K, without spin–orbit coupling. The plasma frequency is Drude's, unscreened. All electrons are taken to have one mean free path λ, which isn't calculated. Correlations that make electrons heavier are left out."], "structure": {"cell": {"a": 3.646, "c": 18.217}, "sites": [["Ca", "1a", 0, 0, 0], ["Ca", "2g", 0, 0, 0.2014], ["Ca", "2g", 0, 0, 0.4029], ["Zn", "2h", 0.5, 0.5, 0.0987], ["Zn", "2h", 0.5, 0.5, 0.3002], ["Ge", "1d", 0.5, 0.5, 0.5]], "relaxed_in": "r²SCAN", "starting_structure": "a calculated one from the Alexandria database"}, "values": {"plasma_frequency_eV": 5.37, "rms_fermi_velocity_1e5_m_per_s": 6.9, "resistivity_times_mean_free_path_1e-16_ohm_m2": 12.7, "lowest_plasma_frequency_eV": 4.38, "highest_plasma_frequency_eV": 5.81, "resistivity_times_mean_free_path_along_best_axis_1e-16_ohm_m2": 10.8, "resistivity_times_mean_free_path_along_worst_axis_1e-16_ohm_m2": 19.9}, "ground_state": {"method": "r²SCAN", "program": "dft", "energy_above_hull_meV_per_atom": 109, "magnetic_order": "none"}, "notes_on_the_results": {"notes": ["The plasma frequency is 5.81 eV in the ab plane and 4.38 along c, with a root mean square of 5.37. On their own k-mesh, these sums have 0.56 states per eV and atom at the Fermi level.", "The resistivity times λ is 10.8 × 10⁻¹⁶ Ω m² in the ab plane and 19.9 along c, with a harmonic mean of 12.7."]}, "run_times": {"this_property": ["r²SCAN single point with band energies (10 atoms, 256 k-points, bands at 45 k-points): 19 s on 4 vCPUs (AMD EPYC).", "r²SCAN single point with band energies, 6 runs (10 atoms, 256 k-points): from 13 s (bands at 108 k-points) to 20 s (bands at 546 k-points) on 16 vCPUs (AMD EPYC), summing to 95 s.", "BoltzTraP2, band interpolation and Boltzmann transport, 4 runs (10 atoms): from 12 s (9 bands, 45 irreducible k-points) to 15 s (10 bands, 546 irreducible k-points) on 4 vCPUs (Intel Xeon), summing to 52 s.", "Together these used 30 vCPU-minutes."]}}